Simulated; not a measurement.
{"formula": "BeAs2", "space_group": "C2/c", "property": "point defect", "of": {"defect": "Ge on As's site", "site": ["As", "8f", 0.2381, 0.3122, 0.2504]}, "method": {"name": "DD-RSH-CAM supercell at one k-point, with the atoms held where r²SCAN left them after a search in PBEsol, and corrected for its size", "program": "VASP 6.6.1, with our DFT code for the band gap and the permittivities, and pydefect 0.10.1 for the correction", "known_error": "Four deep acceptors' levels were 0.4 to 1.2 eV deeper than measured."}, "notes": ["Charges from +1 to −1 were calculated, in a supercell of 48 atoms whose images lie 9.9 Å apart. There, at one mean-value k-point, away from Γ, VASP relaxed ten defect structures with PBEsol, and then, with r²SCAN, the best at each charge that the defect held. A relaxation stops, often at its first step in the second functional, once it is predicted to gain under 4 meV more in the first or 8 meV in the second, and that gain is counted. One that runs out of steps may have up to 50 meV left. The size correction (after Kumagai and Oba) uses a static permittivity of 11.5 to 12.0 by axis. Of three sites it is on the one that is lowest at a charge of −1, by 0.05 and 0.24 eV in PBEsol. Its other charges were started only there, and on another site its levels may differ. Of the five sites that As has, only three were calculated.", "Only the nearest neighbours are listed, so longer bonds may be left out.", "A shallow level's depth isn't the hybrid's own, since the model takes its mass and permittivity from the study in r²SCAN."], "caution": "Some of these results are doubtful; see the notes after them.", "structure": {"cell": {"a": 10.694, "b": 10.692, "c": 8.369, "beta": 108.61}, "sites": [["Be", "8f", 0.0826, 0.1862, 0.0755], ["Be", "8f", 0.17, 0.4389, 0.4242], ["As", "4e", 0, 0.0746, 0.25], ["As", "4e", 0, 0.5503, 0.25], ["As", "8f", 0.0798, 0.3125, 0.5705], ["As", "8f", 0.1691, 0.0627, 0.9273], ["As", "8f", 0.2381, 0.3122, 0.2504]], "relaxed_in": "r²SCAN", "starting_structure": "a guess, made by putting other elements into another crystal's structure, and relaxing or resizing it with learned potentials"}, "values": {"host_band_gap_eV": 1.0, "stable_charges": [0, -1], "transition_levels": [{"charges": "0/-1", "above_valence_band_eV": 0.03, "below_conduction_band_eV": 0.98, "kind": "shallow acceptor"}]}, "ground_state": {"method": "r²SCAN", "program": "our DFT code", "energy_above_hull_meV_per_atom": 0, "magnetic_order": "none"}, "notes_on_the_results": {"notes": ["VASP then ran DD-RSH-CAM on two of the defect's structures and on the perfect cell, with the atoms held. Those are the states that were stable in r²SCAN or might become so, and the hybrid hasn't tested any other charge. The valence-band top is the perfect cell's highest level, moved by r²SCAN's step from its k-point to the true top, and the gap of 1.0 eV is DD-RSH-CAM's by our DFT code. DD-RSH-CAM's share of exact exchange falls from 100% at short range to 9% at long range, which is the inverse of the crystal's electronic permittivity, and is half way between at 0.4 Å.", "As the Fermi level rises through the gap, the defect's charge goes from 0 to −1. (0/−1) is shallow: no deeper state of its hole was found, and a hydrogen-like model with a calculated band mass of 0.3 free-electron masses binds it by roughly 0.029 eV. No positive state was found to be stable in the gap.", "Counting from the valence-band top, the study from r²SCAN's energies, in HSE06's gap of 1.0 eV, has (0/−1) shallow, about 0.029 eV from the valence-band top by a hydrogen-like model.", "At a charge of −1, it has 2 Be at 2.27 Å and 2 As at 2.44 Å, where As had 2 Be at 2.27 Å and 2 As at 2.44 Å.", "In DD-RSH-CAM some of the charge is in a band at a charge of 0, so that state is left out.", "These further numbers aren't settled. A state at a charge of 0 isn't counted, since some of the charge is in a band. If it is counted, then by DD-RSH-CAM's own states, at 0 and −1, (0/−1) lies 0.14 eV above the valence-band top. The energy of so spread a hole depends on the cell. At its one k-point, the perfect crystal's highest filled level lies 0.36 eV below the valence-band top, and the hole gains up to 0.17 eV by exchange with itself.", "The remaining notes are on the crystal's structure and ground state.", "At its size, the gap in r²SCAN is typically 20 to 40% too narrow, by our tests, and can be under half the real one."]}, "run_times": {"this_property": ["Our DFT code, r²SCAN DFPT permittivity and Born charges with their ground state (24 atoms, 100 k-points, further k-points of its own for the field's response): 4.5 min on 16 vCPUs (AMD EPYC).", "Our DFT code, RPA@r²SCAN dielectric matrix at one q-point with its ground state (24 atoms, 1 k-point, 1,892 empty bands, 150 eV screening cutoff): 43 s on 16 vCPUs (AMD EPYC).", "Our DFT code, DD-RSH-CAM single point (24 atoms, 45 k-points): 3.5 min on 32 vCPUs (AMD EPYC).", "Our DFT code, DD-RSH-CAM's screened stand-in single point with band energies, 2 runs (24 atoms, 45 k-points): 3.8 min (bands at 1 k-point) and 4.5 min (bands at 2 k-points) on 32 vCPUs (AMD EPYC).", "Our DFT code, r²SCAN single point (24 atoms, 18 k-points): 17 s on 4 vCPUs (AMD EPYC).", "Our DFT code, HSE06 single point with band energies, 2 runs (24 atoms, 45 k-points): 4.1 min (bands at 2 k-points) and 4.5 min (bands at 1 k-point) on 32 vCPUs (AMD EPYC).", "Our DFT code, r²SCAN single point with band energies (24 atoms, 45 k-points, bands at 4 k-points): 12 s on 16 vCPUs (AMD EPYC).", "Our DFT code, r²SCAN DFPT Γ-point phonons, permittivity and Born charges with their ground state (24 atoms, 100 k-points, further k-points of its own for the field's response): 5.8 min on 16 vCPUs (AMD EPYC).", "pydefect, finite-size charge corrections, 10 runs: 2 to 3 s each on 4 vCPUs, summing to 21 s.", "Its runs, timed or not, include those on the perfect crystal, and the semilocal search for the defect's structures."]}}